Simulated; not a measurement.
{"formula": "YCu", "space_group": "Pnma", "property": "optical response and colour of a metal", "method": {"name": "r²SCAN", "program": "dft", "known_error": "In our tests on 21 metals, its reflectance near 633 nm missed the measured one by 4 percentage points in the median, but by 19 to 28 in copper, TiN and AuAl₂, and in an earlier test by 38 in VN."}, "notes": ["The spectrum is that of independent particles, without local fields or spin–orbit coupling. The free electrons' damping isn't calculated, but taken as 0.1 eV. The transitions between bands are smeared by 0.1 eV, and their lifetimes, which would smooth peaks and dips, are left out.", "A reflectance is a flat surface's at normal incidence, and the colour is that of its mirror reflection in daylight. They and ε are means over polarisations. The film is free-standing and has that mean ε, and the sunlight is AM1.5G. The sphere is far smaller than the wavelength, and a value for a range is a mean over photon energy.", "r²SCAN puts the filled d bands of Cu too high, so any transitions from them begin too low, in a true metal by some tenths of an eV.", "The lowest plasmon is taken as the first energy at which ε₁ rises through zero with an ε₂ under 2, or under 5 if that zero is sharp. The strongest peak of energy loss can lie far higher. Over 8 eV ε₁ often grazes zero, so the plasmon can be many eV wide, and another zero could have counted. Its energy hasn't been tested against measurement."], "structure": {"cell": {"a": 7.19, "b": 4.484, "c": 5.33}, "sites": [["Y", "4c", 0.181, 0.25, 0.1324], ["Cu", "4c", 0.031, 0.25, 0.6219]], "relaxed_in": "r²SCAN", "starting_structure": "a calculated one from the Open Quantum Materials Database"}, "values": {"unscreened_plasma_energy_of_free_electrons_eV": 3.09, "least_unscreened_plasma_energy_over_polarisations_eV": 2.97, "polarisation_of_plasmon_and_onset": "none, as they are those of the mean ε", "lowest_plasmon_eV": 12.69, "interband_onset_eV": null, "reflectance_percent": {"450 nm": 45, "550 nm": 52, "633 nm": 59, "650 nm": 61}, "permittivity_at_633_nm": {"ε1": -8.1, "ε2": 14}, "interband_ε2": {"0.5 eV": 73, "0.75 eV": 56, "1 eV": 38, "1.25 eV": 30, "1.5 eV": 25, "2 eV": 13, "3 eV": 7.3, "5 eV": 4.6}, "plasmonic_quality_−ε1/ε2_at_633_nm": 0.59, "colour_CIELAB": {"L*": 78, "a*": 0, "b*": 7, "C*": 7}, "sunlight_absorbed_by_an_opaque_piece_percent": 39, "daylight_through_a_10_nm_film_percent": 37, "width_of_hyperbolic_range_eV": 0.0, "absorption_of_a_small_sphere_in_water_um2_per_um3": {"400 to 700 nm": 25, "700 to 1350 nm": 5.8}, "mean_interband_ε2_from_800_to_2500_nm": 42}, "ground_state": {"method": "r²SCAN", "program": "dft", "energy_above_hull_meV_per_atom": 0, "magnetic_order": "none"}, "notes_on_the_results": {"notes": ["The free electrons' plasma energy is 3.09 eV (3.3 along a, 3.0 along b and 3.0 along c). The mean ε₁ first rises through zero at 3.18 eV, but with an ε₂ of 7.0 that is too damped to count as a plasmon. The lowest zero that is sharp, or has little loss, is the plasmon at 12.69 eV. By axis, the lowest plasmons are: none under 8 eV (a zero at 3.36 eV is too damped) along a, 5.64 eV (a zero at 2.08 eV is too damped) along b and none under 8 eV (a zero at 0.82 eV is too damped) along c.", "Up to 8 eV, the mean ε₂ of the transitions between bands has local peaks of 9.4 at 4.1 eV and 4.8 at 6.6 eV. It is already over 1 at 0.3 eV, the lowest energy that is looked at, so no onset is given. A clear window, in which it stays under 1 just above the plasmon, is looked for only where the plasmon lies under 5 eV.", "At 633 nm, by axis, ε is −12 + 14i along a, −2.1 + 5.8i along b and −9.8 + 21i along c. Depending on the polarisation, it reflects 69% along a, 43% along b and 65% along c, a contrast of 26 points.", "The absorption of a small sphere of it in water has no strong, clear peak between 0.5 and 5 eV, but rises to 110 μm² per μm³ by 5 eV. The sphere's plasmon needs ε₁ near −3.5 and a small ε₂.", "From 2.09 eV to 4.18 eV, ε₁ is negative for one polarisation and positive for another, and that is the widest of several such stretches. But to count as hyperbolic it has to be larger in size than ε₂ in both, and no such range is 0.05 eV wide. Within that stretch it comes nearest at 2.32 eV, where ε is −8.5 + 8.7i along a, 4.0 + 6.6i along b and −7.7 + 13i along c."]}, "run_times": {"this_property": ["r²SCAN single point with independent-particle optics (8 atoms, 336 k-points, 70 empty bands): 23 min on 4 vCPUs (AMD EPYC)."]}}